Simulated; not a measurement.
{"formula": "Fe2WO6", "space_group": "Pnnm", "property": "effective masses", "method": {"name": "r²SCAN+U without spin–orbit coupling or phonons, as the bare bands' conductivity masses, averaged over each edge's carriers at 300 K", "program": "The DFT code and BoltzTraP2 26.3.1", "known_error": "We have no test on magnets, whose masses depend strongly on the functional and the U."}, "notes": ["A carrier's mass is the harmonic mean over directions.", "The distance to the next band is the least at one k-point, among the states within 0.1 eV of the edge.", "Spin–orbit coupling on its heavy atoms can change the masses markedly.", "The moments are held in their order, which a real crystal may have lost at 300 K. Another order, even of nearly the same energy, can halve or double a heavy mass.", "These masses can depend strongly on the U, and with the same U two codes differed by a quarter in one of our tests. Real carriers in such a crystal may hop as small polarons, which are left out.", "The remaining notes are on the crystal's structure and ground state.", "In our tests on oxides, the gap in r²SCAN with a U missed measured ones by 0.5 eV on average, and was about as often too wide as too narrow.", "r²SCAN+U can choose the wrong magnetic order, or give one to a crystal that really has none."], "structure": {"cell": {"a": 4.711, "b": 5.101, "c": 8.497}, "sites": [["Fe", "4e", 0, 0, 0.1923], ["W", "2c", 0, 0.5, 0], ["O", "4g", 0.1972, 0.1796, 0], ["O", "8h", 0.2298, 0.6577, 0.1639]], "relaxed_in": "r²SCAN+U (U = 2.5 eV on Fe and 3 eV on W)", "starting_structure": "a calculated one from the Alexandria database"}, "values": {"electron_mass_mₑ": 2.9, "electron_masses_by_direction_mₑ": {"along b": 2.4, "along a": 3.0, "along c": 3.7}, "electron_density_of_states_mass_mₑ": 2.9, "effective_density_of_conduction_states_at_300_K_per_cm3": 1.3e+20, "conduction_bottom_at": "Γ", "distance_to_the_next_conduction_band_of_its_spin_eV": 0.13, "hole_mass_mₑ": 1.3, "hole_masses_by_direction_mₑ": {"along b": 0.99, "along c": 1.2, "along a": 2.4}, "hole_density_of_states_mass_mₑ": 1.3, "effective_density_of_valence_states_at_300_K_per_cm3": 3.7e+19, "valence_top_at": "Γ", "distance_to_the_next_valence_band_of_its_spin_eV": 0.21}, "ground_state": {"method": "r²SCAN+U", "program": "dft", "energy_above_hull_meV_per_atom": 78, "magnetic_order": "antiferromagnetic"}, "notes_on_the_results": {"notes": ["The remaining notes are on the crystal's structure and ground state.", "Another structure of this formula, a measured one (COD 2310464) in space group Pbcn, lies 68 meV per atom below the crystal."]}, "run_times": {"this_property": ["r²SCAN+U single point with band energies, 5 runs (18 atoms, 180 k-points, spin-polarised): from 25 s (bands at 60 k-points) to 91 s (bands at 320 k-points) on 16 vCPUs (AMD EPYC), summing to 4.8 min.", "BoltzTraP2, band interpolation and Boltzmann transport (18 atoms, 16 bands, 330 irreducible k-points): 8 s on 4 vCPUs (AMD EPYC).", "Together these used 78 vCPU-minutes."]}}